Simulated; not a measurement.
{"property": "migration barrier of a dopant or an impurity", "host": "Y2O3", "host_structure": "bixbyite", "guest": "F", "defect": "interstitial F", "charge": -1, "unpaired_electrons": 0, "choice_of_charge": "A rough first look in r²SCAN tried the charges +1 and −1. This one was taken as the lowest of those over part of the gap. It needn't be the stable one at a given Fermi level.", "definition": "The highest point of the lowest path that was found on which the guest can travel without end in at least one direction, counted from the defect's lowest form (a form is a relaxed local minimum), at a fixed charge and spin. As for diffusion in equilibrium, the path needn't pass through that form, though a guest that starts there has to get out of it first. The guest may take a host atom's site while that atom stays beside it (within 3.3 Å for the lowest form, unless the path has a lower one, and about 4.7 Å on the way, or 0.3 Å more in the larger cell). It leaves out the energy to form the defect, and any trapping at others.", "method": "Plane-wave PAW DFT in our DFT code, on the host's r²SCAN lattice, with the supercell fixed and all atoms free. Forms were relaxed from many starts and joined by climbing-image elastic bands, in r²SCAN at 420 eV, in 80 sites with one mean-value k-point. The search then went on from its low forms and hops in 320 sites with the Γ point. In all it took 95 relaxations and 54 bands in r²SCAN. r²SCAN's barrier is from single points on the deciding structures, at 520 eV with one mean-value k-point. HSE06's adds to each of those the change from r²SCAN to HSE06 in the 80-site cell, where both relaxed the forms and the bands. HSE06 had no search of its own. The barrier has no spin polarisation. Single points at 420 eV, with the searches' k-points, then tested the lowest form and the highest saddle against r²SCAN's triplet and, if that lay under 2.5 eV above, against a start with opposite spins. Warnings about magnetism can come from those. A charged cell has a uniform background, and no correction, which would nearly cancel in a barrier. There is no zero-point, thermal, spin–orbit or added dispersion term.", "known_errors": "Against measured barriers of interstitials, r²SCAN missed 13 in covalent semiconductors, mostly silicon, by 0.11 eV on average (at worst 0.75 too low); 5 of H, Li and He in TiO₂, SnO₂ and In₂O₃ by 0.42 eV on average (at worst 1.15 too low); and 10 loosely measured ones, most in nitrides, by 0.43 eV on average (at worst 1.15 too low). HSE06 did about as well. None was of a halogen or in HfO₂, ZrO₂ or Al₂O₃, and a measured barrier can include trapping or be along a harder direction. The search can miss a lower form or path. A second one, with other random starts and twice the effort, moved 3 of 97 barriers by over 0.1 eV. VASP, on the same structures, came within 0.02 eV of 18 r²SCAN barriers of closed-shell defects in hosts with a gap, on average, and 0.11 at worst.", "migration_barrier_eV": {"r2SCAN": 1.9, "HSE06": 1.88}, "r2SCAN_barrier_is_for_travel": "in all three dimensions", "directions": {"about": "These are r²SCAN's as relaxed, and those by extent count from form A. Directions and planes are in the conventional cell, and stand for their equivalents, which together may span more dimensions than one path does. All but the lowest had a lighter search, and so are upper bounds.", "r2SCAN_barriers_by_extent_of_travel_eV": {"in all three dimensions": 1.9}}, "path": {"about": "Structures and energies here are r²SCAN's as relaxed, before the final single points, and energies count from form A. A letter stands for all of a form's copies by symmetry, and a hop may be taken either way. Up to five of the lowest forms are listed, with those on the path. Other atoms than those named may lie well off their sites.", "forms": {"A": {"r2SCAN_energy_eV": 0.0, "is": "F between the sites. Nearest to the guest are 4 Y at 2.34 Å and 6 O at 2.57 to 2.62 Å."}, "B": {"r2SCAN_energy_eV": 0.76, "is": "F 0.3 Å from a site of O, with a displaced O atom 2.6 Å from it. Nearest to the guest are 4 Y at 2.25 to 2.54 Å and 2 O at 2.58 to 2.73 Å."}, "C": {"r2SCAN_energy_eV": 0.86, "is": "F on a site of O, with a displaced O atom 2.6 Å from it. Nearest to the guest are 4 Y at 2.24 to 2.50 Å and 3 O at 2.62 to 2.80 Å."}, "D": {"r2SCAN_energy_eV": 1.79, "is": "F between the sites. Nearest to the guest are 1 Y at 2.23 Å, 6 O at 2.36 to 2.60 Å and 4 Y at 2.52 to 2.61 Å."}}, "hops": [{"hop": 1, "between": ["A", "B"], "largest_moves": "F by 2.3 Å and O by 2.2 Å", "r2SCAN_energies_along_it_eV": [0.0, 0.34, 1.01, 1.57, 1.8, 1.74, 1.41, 0.98, 0.76]}, {"hop": 2, "between": ["D", "B"], "largest_moves": "O by 2.1 Å and F by 1.9 Å", "r2SCAN_energies_along_it_eV": [1.79, 1.81, 1.9, 1.86, 1.75, 1.43, 1.04, 0.76], "is_the_highest": true}], "a_sequence_of_hops_that_repeats": [1, 2, 2, 1], "at_the_highest_saddle": "Nearest to the guest are 3 Y at 2.23 to 2.36 Å, 3 O at 2.34 to 2.40 Å and 1 O at 2.67 Å."}, "r2SCAN_as_relaxed_by_sites_in_the_supercell_eV": {"80": 1.84, "320": 1.9, "80, for the larger cell's form and saddle": 1.84}, "structures": {"about": "The cells are the host's r²SCAN ones. The atoms are those within 4.5 Å of the guest, in Å from it, as r²SCAN relaxed them. The saddle needn't lie beside the lowest form.", "space_group": "Ia-3 (206)", "conventional_cell_ang": [[10.609, 0.0, 0.0], [0.0, 10.609, 0.0], [0.0, 0.0, 10.609]], "supercell_ang": [[-10.609, 10.609, 10.609], [10.609, -10.609, 10.609], [10.609, 10.609, -10.609]], "lowest_form": ["F 0.00 0.00 0.00", "Y 1.14 -1.37 -1.50", "Y -1.37 1.50 -1.15", "Y 1.50 1.15 1.37", "Y -1.35 -1.35 1.35", "O -0.46 -0.05 -2.52", "O 2.52 -0.46 0.05", "O -0.05 2.52 0.46", "O -0.05 0.07 2.62", "O 0.07 -2.62 0.04", "O -2.62 -0.04 -0.07", "O 2.81 2.47 -0.07", "O 0.07 2.81 -2.47", "O 2.47 0.07 -2.81", "O 2.82 -0.08 2.92", "O -2.91 -0.39 2.80", "O -0.39 -2.80 2.91", "O -2.80 -2.91 0.39", "O -2.92 2.82 0.08", "O -0.08 -2.92 -2.82", "Y 3.88 0.85 -1.20", "Y 1.20 3.88 -0.85", "Y 0.85 1.20 -3.88", "Y 1.21 -1.44 3.77", "Y -1.44 -3.77 -1.21", "Y -3.77 1.21 1.44", "Y -1.46 3.89 1.45", "Y 3.89 -1.45 1.46", "Y -1.45 -1.46 -3.89", "Y 0.87 -4.11 1.45", "Y -1.45 0.87 4.11", "Y -4.11 -1.45 -0.87"], "highest_saddle": ["F 0.00 0.00 0.00", "Y 0.48 0.00 -2.18", "Y -2.15 0.04 0.80", "O -1.62 1.54 -0.69", "Y 0.34 2.30 0.41", "O 1.70 -1.49 -0.75", "O -0.58 -1.49 1.79", "O 1.81 1.55 -1.20", "O -0.92 1.51 2.16", "O 1.97 1.07 1.74", "Y 0.47 -2.94 0.46", "Y 3.09 0.03 0.10", "Y 0.46 0.00 3.10", "O -3.33 -1.04 -0.81", "O -0.91 -1.45 -3.23", "O -0.58 1.43 -3.64", "O -0.91 -3.77 -1.15", "Y -1.95 2.82 -2.27", "O -0.55 4.06 -0.73", "O 1.94 -1.00 -3.56", "Y -2.53 -2.62 -2.19", "O -3.48 -1.48 2.08", "O -3.82 1.41 1.66", "Y 2.81 -2.65 -2.21", "O 1.47 3.94 1.59"]}, "warnings_in_any_run_including_those_set_aside": {"cutoff_below_recommended": "The cutoff of 420 eV is below the recommended 500 eV.", "changed_orbitals": "An atom's p, d or f electrons moved to other orbitals or atoms between two SCF runs.", "neb_end_point": "The last end point is at least 0.807 eV higher than another geometry on the same side of the energy maximum, so the barrier from this end point is underestimated.", "lost_moment": "An atom or the cell lost its initial magnetic moment."}, "run_times": ["a first look at one charge, with several r²SCAN relaxations side by side, in our DFT code (81 atoms): 270 s on 16 vCPUs (AMD EPYC).", "a stretch of the search, which is many r²SCAN relaxations and elastic bands, in our DFT code, 2 runs (81 to 321 atoms): 3,063 to 4,448 s each on 16 vCPUs (AMD EPYC).", "r²SCAN single point, in our DFT code, 2 runs (81 atoms): 20 to 31 s each on 16 vCPUs (AMD EPYC).", "r²SCAN single point, at the higher cutoff and on the finer mesh, in our DFT code, 3 runs (321 atoms): 164 to 184 s each on 16 vCPUs (AMD EPYC).", "relaxations in r²SCAN and then in HSE06, in our DFT code (81 atoms): 70 s on 16 vCPUs (AMD EPYC).", "elastic bands in r²SCAN and then in HSE06, with their ends' relaxations, in our DFT code, 2 runs (81 atoms): 350 to 373 s each on 16 vCPUs (AMD EPYC).", "HSE06 single point, in our DFT code (81 atoms): 54 s on 16 vCPUs (AMD EPYC).", "r²SCAN single points that test a closed shell against spin-polarised states, in our DFT code, 3 runs (81 to 321 atoms): 55 to 360 s each on 16 vCPUs (AMD EPYC)."]}